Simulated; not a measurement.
{"material": "amorphous SiO₂/largely crystalline HfO₂ with an oxide layer of 50% Ga and 50% Po", "family": "dipole layers between amorphous silica and largely crystalline hafnia", "design": {"dopant": "Ga", "codopant": "Po", "share": 50}, "added_cations_1e14_per_cm2": {"Ga": 3.63, "Po": 3.63}, "method": "Learned potentials made this structure. NEP89 quenched the two films, and PET-MAD relaxed them, and then, with every mass set to 25 u, melted the middle of the stack at 5000 K, held it at 3200 K for 4.5 ps, cooled it to 1400 K in 9 ps and then to 100 K, and relaxed it. r²SCAN at 500 eV (PAW, Γ point, dipole correction) then relaxed it for up to 12 steps, towards 0.12 eV/Å. Atoms tagged 0 stayed where the potentials put them, and those tagged 2 moved as one body. The undoped stacks' and crystalline oxides' values were calculated beforehand in the DFT code, with the same PAW files. A threshold shift is the vacuum step of a blank, which is the same stack with a layer of HfO₂, less this stack's.", "check_against_measurements": "This method missed its check: for six elements, differences between mean shifts were 0.32 V off, where 0.25 was allowed and predicting no change gives 0.44. That supports a large change's direction, and not its size. The other quantities are unchecked. No measured shift was compared for Ga. No measured shift was compared for Po.", "limits": "There is no silicon channel, gate metal or fixed charge, and the layer was put at the interface by hand. The potentials have no explicit long-range electrostatics. PET-MAD's energies favour large dipoles more than r²SCAN's do, so it probably exaggerates differences between layers. The slab's free faces can set its gap. The melt's height is fixed by an assumed volume for each oxide, which the added thickness mostly repeats.", "note": "This is one small glass. Its step scatters from glass to glass by 0.6 to 1.2 V, depending on the layer, so only the mean of many is a prediction. A state's shares are as the DFT code divides it among the atoms, and another division would give other shares.", "zero_of_the_shifts": "The blank only adds HfO₂ to HfO₂, which should shift nothing, yet its vacuum step lies 0.26 ± 0.05 V from that of the stack with no layer, for an unknown cause. So the zero of these shifts is unsure by about that much, and those from the blank were mostly more negative than the measured ones.", "threshold_shift_of_all_cells_V": {"mean": -0.516, "standard_error": 0.066, "cells": 127, "mean_from_the_stack_with_no_layer": -0.252}, "r2SCAN": {"vacuum_step_hafnia_less_silica_eV": -0.27, "slab_gap_eV": 2.218, "highest_filled_state_shares": {"O": 0.95, "Si": 0.0, "Hf": 0.05, "Ga": 0.0, "Po": 0.0}, "lowest_empty_state_shares": {"O": 0.46, "Si": 0.0, "Hf": 0.04, "Ga": 0.01, "Po": 0.48}, "threshold_shift_V": -1.319, "largest_force_left_eV_per_angstrom": 0.111, "dopants": {"Ga": {"effective_coordination_number": 4.56, "oxygen_bond_angstrom": 1.907, "share_of_its_oxygens_on_Si": 0.29, "share_of_its_oxygens_on_Hf": 0.76}, "Po": {"effective_coordination_number": 3.81, "oxygen_bond_angstrom": 2.108, "share_of_its_oxygens_on_Si": 0.2, "share_of_its_oxygens_on_Hf": 0.67}}, "Si_O_Si_bridges": 41, "oxygens_on_one_Si": 14, "O_O_bonds": 0}, "structure_from_the_learned_potentials": {"cell_angstrom": [10.5, 10.5, 29.0], "elements": "O Si O O Si O O O O O O O Si Si O O Si Si O O Si O O O O O O Si Si O Si Si O Si Si Si O Si O O O Si Si O O O O O Si Si O O Si Si O O O O O O Si O O O O Si O O O O Si O O O O Hf O O Hf O O O O O O O Hf O O O O O O Hf O O O O Hf O O O Hf Hf O O Hf Hf O O O O O O O O Hf O Hf O Hf Hf O Hf O Hf O Hf O Hf Hf O Hf O O Hf O Hf Hf O O Hf O Hf O O Ga O Po Po Po Ga O Po O O Ga O O O O O O O Ga O", "tags": "1110101000100111000001001001111110110001010111110001001000010100101100101222221122111122212121221122121111222111111212221222212121112121222112111111111111111111111111", "positions_angstrom": [[2.613, 5.279, 10.361], [2.071, 8.231, 11.991], [0.266, 1.303, 9.615], [10.174, 3.996, 5.138], [5.637, 1.658, 11.8], [6.128, 1.006, 5.616], [5.87, 1.591, 10.213], [4.032, 7.667, 8.24], [0.287, 7.834, 7.454], [8.171, 8.088, 7.804], [3.456, 8.844, 12.54], [9.475, 1.37, 5.53], [5.433, 10.312, 6.511], [3.293, 4.106, 9.429], [7.019, 5.696, 15.662], [4.38, 0.67, 12.088], [9.619, 8.668, 8.204], [2.504, 10.096, 6.772], [2.319, 4.42, 5.517], [2.261, 8.677, 5.97], [0.765, 8.012, 5.91], [7.136, 6.967, 9.944], [1.303, 0.606, 6.399], [10.314, 9.224, 5.299], [7.919, 0.208, 17.961], [5.412, 8.695, 6.193], [7.575, 3.194, 5.44], [3.034, 5.53, 11.915], [10.474, 9.642, 13.924], [4.839, 4.085, 9.912], [4.625, 9.588, 11.713], [9.431, 0.404, 9.943], [10.371, 3.969, 9.614], [4.936, 7.294, 6.936], [5.46, 4.44, 11.365], [0.747, 2.733, 10.209], [6.409, 2.52, 7.743], [6.594, 1.3, 8.804], [6.242, 6.45, 7.383], [2.33, 2.835, 9.761], [8.523, 5.543, 8.362], [7.895, 6.581, 14.582], [10.264, 0.127, 6.183], [8.128, 1.008, 9.189], [0.573, 2.879, 11.831], [0.872, 8.988, 12.746], [7.022, 4.54, 11.469], [4.641, 5.728, 11.955], [9.132, 2.937, 5.847], [0.816, 5.0, 5.771], [6.099, 10.469, 7.994], [2.154, 8.205, 10.355], [6.217, 2.586, 6.118], [9.75, 4.507, 8.236], [2.054, 6.682, 12.477], [9.269, 3.171, 7.451], [0.504, 5.069, 7.369], [4.152, 6.164, 6.059], [0.719, 6.55, 5.206], [4.44, 9.377, 10.133], [3.755, 4.588, 6.29], [2.696, 4.338, 12.965], [2.544, 9.824, 8.364], [3.454, 4.271, 7.853], [9.587, 5.667, 11.689], [7.463, 6.754, 8.376], [4.99, 3.103, 12.239], [6.836, 1.381, 12.806], [3.888, 0.28, 6.37], [4.923, 3.544, 5.791], [3.277, 8.705, 9.256], [9.679, 10.195, 7.646], [0.093, 9.052, 15.423], [2.746, 2.332, 21.842], [0.02, 2.323, 22.036], [4.15, 7.573, 22.332], [2.778, 0.574, 23.792], [8.03, 0.575, 23.793], [9.083, 1.687, 18.575], [10.124, 8.92, 18.079], [0.014, 5.82, 22.041], [8.024, 4.074, 23.807], [9.342, 0.481, 20.114], [2.116, 1.032, 16.778], [1.556, 3.138, 14.972], [0.233, 0.778, 14.149], [9.397, 4.07, 22.332], [2.774, 4.072, 23.802], [0.339, 0.568, 23.851], [9.268, 5.68, 14.663], [2.737, 5.817, 21.844], [10.075, 3.241, 17.017], [7.987, 5.818, 21.846], [4.404, 5.841, 19.164], [7.996, 2.334, 21.846], [0.02, 9.318, 22.033], [6.376, 9.627, 19.787], [4.794, 9.719, 17.571], [1.488, 2.322, 23.424], [8.026, 7.571, 23.797], [7.617, 0.228, 15.21], [5.585, 7.578, 23.862], [4.492, 9.423, 19.49], [8.515, 4.206, 16.02], [8.981, 7.413, 20.175], [9.495, 4.283, 20.056], [4.15, 4.074, 22.331], [6.738, 2.326, 23.429], [5.266, 9.322, 22.04], [4.491, 2.339, 18.157], [4.666, 4.074, 20.208], [5.526, 7.712, 14.648], [2.39, 10.076, 18.887], [9.204, 3.172, 14.048], [2.522, 8.344, 16.348], [0.335, 7.571, 23.856], [8.747, 1.256, 13.286], [5.59, 0.574, 23.854], [9.402, 7.569, 22.329], [5.583, 4.074, 23.86], [8.262, 9.224, 19.597], [4.156, 0.576, 22.328], [2.774, 7.571, 23.799], [6.734, 5.823, 23.432], [5.271, 2.327, 22.039], [1.29, 9.599, 17.221], [5.263, 5.826, 22.045], [6.742, 9.109, 13.958], [2.744, 9.321, 21.843], [2.733, 1.546, 18.658], [4.453, 8.362, 16.153], [8.923, 9.654, 13.421], [1.486, 9.318, 23.424], [4.124, 7.541, 20.113], [7.996, 9.321, 21.844], [5.638, 2.422, 19.801], [0.332, 4.07, 23.858], [9.407, 0.57, 22.326], [6.736, 9.323, 23.426], [4.256, 0.85, 20.175], [2.612, 5.168, 18.594], [1.482, 5.818, 23.428], [4.99, 6.795, 17.403], [8.782, 9.422, 16.602], [6.52, 5.786, 19.173], [6.116, 9.224, 12.097], [6.954, 6.51, 17.456], [1.092, 2.674, 19.025], [0.005, 4.567, 13.08], [3.038, 2.443, 13.728], [5.869, 1.212, 16.157], [8.248, 5.721, 19.84], [9.664, 9.239, 9.77], [0.573, 4.608, 18.563], [4.53, 2.534, 15.071], [7.242, 2.785, 16.018], [0.615, 1.831, 15.855], [7.484, 6.983, 13.076], [9.192, 0.819, 11.486], [5.143, 10.118, 14.936], [7.614, 8.198, 17.787], [10.106, 0.693, 16.916], [7.383, 2.617, 18.966], [8.082, 8.034, 15.26], [7.839, 6.183, 11.426], [8.613, 5.409, 17.702]]}, "structure_after_r2SCAN": {"cell_angstrom": [10.5, 10.5, 29.0], "elements": "O Si O O Si O O O O O O O Si Si O O Si Si O O Si O O O O O O Si Si O Si Si O Si Si Si O Si O O O Si Si O O O O O Si Si O O Si Si O O O O O O Si O O O O Si O O O O Si O O O O Hf O O Hf O O O O O O O Hf O O O O O O Hf O O O O Hf O O O Hf Hf O O Hf Hf O O O O O O O O Hf O Hf O Hf Hf O Hf O Hf O Hf O Hf Hf O Hf O O Hf O Hf Hf O O Hf O Hf O O Ga O Po Po Po Ga O Po O O Ga O O O O O O O Ga O", "tags": "1110101000100111000001001001111110110001010111110001001000010100101100101222221122111122212121221122121111222111111212221222212121112121222112111111111111111111111111", "positions_angstrom": [[2.594, 5.075, 10.457], [2.062, 8.078, 11.938], [0.236, 1.235, 9.636], [10.174, 3.996, 5.138], [5.593, 1.557, 11.789], [6.128, 1.006, 5.616], [5.833, 1.519, 10.206], [4.032, 7.667, 8.24], [0.287, 7.834, 7.454], [8.171, 8.088, 7.804], [3.427, 8.715, 12.509], [9.475, 1.37, 5.53], [5.433, 10.312, 6.511], [3.289, 4.009, 9.414], [6.943, 5.31, 15.591], [4.344, 0.561, 12.091], [9.619, 8.668, 8.204], [2.504, 10.096, 6.772], [2.319, 4.42, 5.517], [2.261, 8.677, 5.97], [0.765, 8.012, 5.91], [7.144, 6.918, 9.951], [1.303, 0.606, 6.399], [10.314, 9.224, 5.299], [7.876, -0.248, 17.907], [5.412, 8.695, 6.193], [7.575, 3.194, 5.44], [3.049, 5.364, 11.998], [10.401, 9.375, 13.84], [4.835, 3.988, 9.88], [4.593, 9.485, 11.708], [9.398, 0.365, 9.995], [10.383, 3.918, 9.596], [4.936, 7.294, 6.936], [5.461, 4.314, 11.335], [0.77, 2.667, 10.15], [6.409, 2.52, 7.743], [6.594, 1.3, 8.804], [6.242, 6.45, 7.383], [2.332, 2.715, 9.632], [8.523, 5.543, 8.362], [7.788, 6.238, 14.524], [10.264, 0.127, 6.183], [8.118, 1.005, 9.224], [0.724, 2.823, 11.777], [0.842, 8.835, 12.642], [7.03, 4.375, 11.356], [4.652, 5.59, 11.964], [9.132, 2.937, 5.847], [0.816, 5.0, 5.771], [6.099, 10.469, 7.994], [2.148, 8.08, 10.304], [6.217, 2.586, 6.118], [9.75, 4.507, 8.236], [2.067, 6.549, 12.48], [9.269, 3.171, 7.451], [0.504, 5.069, 7.369], [4.152, 6.164, 6.059], [0.719, 6.55, 5.206], [4.395, 9.351, 10.128], [3.755, 4.588, 6.29], [2.731, 4.243, 13.14], [2.544, 9.824, 8.364], [3.454, 4.271, 7.853], [9.6, 5.486, 11.683], [7.463, 6.754, 8.376], [4.974, 3.002, 12.221], [6.755, 1.232, 12.817], [3.888, 0.28, 6.37], [4.923, 3.544, 5.791], [3.251, 8.678, 9.24], [9.679, 10.195, 7.646], [0.047, 8.71, 15.301], [2.736, 1.726, 21.72], [0.01, 1.718, 21.914], [4.14, 6.968, 22.21], [2.768, -0.031, 23.671], [8.02, -0.03, 23.671], [9.074, 1.203, 18.562], [10.081, 8.422, 17.963], [0.004, 5.214, 21.919], [8.014, 3.469, 23.685], [9.325, -0.08, 20.024], [2.108, 0.572, 16.716], [1.509, 2.798, 14.983], [0.147, 0.502, 14.151], [9.387, 3.465, 22.21], [2.764, 3.466, 23.68], [0.33, -0.037, 23.729], [9.175, 5.351, 14.616], [2.728, 5.212, 21.722], [10.006, 2.804, 16.884], [7.978, 5.212, 21.724], [4.349, 5.28, 19.088], [7.987, 1.728, 21.724], [0.011, 8.713, 21.911], [6.354, 9.001, 19.663], [4.752, 9.302, 17.483], [1.478, 1.717, 23.302], [8.017, 6.966, 23.675], [7.576, -0.142, 15.143], [5.576, 6.972, 23.74], [4.478, 8.845, 19.388], [8.452, 3.808, 15.912], [8.962, 6.82, 20.038], [9.461, 3.675, 19.909], [4.14, 3.469, 22.209], [6.729, 1.72, 23.307], [5.257, 8.717, 21.918], [4.491, 1.765, 18.045], [4.63, 3.481, 20.081], [5.515, 7.322, 14.586], [2.336, 9.559, 18.802], [9.196, 2.919, 13.928], [2.475, 7.887, 16.242], [0.326, 6.966, 23.734], [8.618, 0.998, 13.37], [5.58, -0.031, 23.732], [9.392, 6.964, 22.207], [5.573, 3.469, 23.738], [8.262, 8.658, 19.507], [4.146, -0.029, 22.206], [2.765, 6.966, 23.677], [6.724, 5.218, 23.31], [5.261, 1.721, 21.917], [1.241, 9.132, 17.135], [5.254, 5.22, 21.923], [6.689, 8.768, 13.903], [2.735, 8.716, 21.721], [2.717, 1.008, 18.618], [4.407, 7.939, 16.082], [8.868, 9.37, 13.309], [1.477, 8.713, 23.302], [4.081, 6.967, 20.024], [7.987, 8.716, 21.722], [5.639, 1.854, 19.715], [0.323, 3.464, 23.736], [9.397, -0.035, 22.204], [6.727, 8.718, 23.304], [4.263, 0.268, 20.054], [2.555, 4.59, 18.494], [1.473, 5.213, 23.306], [4.906, 6.368, 17.356], [8.733, 9.017, 16.534], [6.445, 5.257, 19.082], [6.072, 9.064, 12.065], [6.873, 6.058, 17.404], [1.027, 2.13, 18.902], [-0.019, 4.364, 13.056], [2.943, 2.263, 13.684], [5.764, 0.867, 16.073], [8.199, 5.138, 19.716], [9.644, 9.211, 9.776], [0.538, 4.072, 18.474], [4.408, 2.16, 15.027], [7.168, 2.401, 15.75], [0.606, 1.438, 15.868], [7.424, 6.683, 13.015], [9.168, 0.754, 11.548], [5.083, 9.752, 14.866], [7.584, 7.723, 17.674], [10.107, 0.252, 16.929], [7.337, 2.146, 18.823], [8.042, 7.687, 15.165], [7.862, 6.006, 11.349], [8.534, 4.926, 17.644]]}, "run_times": ["melt and quench of 2 cells with the learned potential PET-MAD, 64 runs (166 atoms): 2,006 to 6,921 s each on 4 vCPUs (AMD EPYC, Intel Xeon).", "r²SCAN relaxation, 128 runs (166 atoms): 451 to 1,874 s each on 16 vCPUs (AMD EPYC, Intel Xeon).", "HSE06 single point, 4 runs (166 atoms): 658 to 1,834 s each on 16 vCPUs (AMD EPYC, Intel Xeon)."]}